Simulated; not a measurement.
{"formula": "Sc2WMn3", "space_group": "C2/m", "property": "surface energy and work function", "of": {"face": "(1 1 0)", "terminations": ["half a plane of Mn, with Sc at 0.58 Å beneath it as cut", "half a plane of Mn, with Sc at 0.50 Å beneath it as cut"]}, "method": {"name": "r²SCAN on a slab", "program": "dft", "known_error": "In our r²SCAN tests on four faces of Fe and Ni, work functions were 0.25 to 1.0 eV too low, and Fe's mean surface energy matched measurement; other magnets' are untested."}, "notes": ["The slab was started in the crystal's magnetic order, and no other was tried at the face.", "The surface stress is rough: in our test on one face of a metal, it went from 0.8 to 1.9 N/m with the mesh and the thickness.", "The moments are sizes, for each element's outermost atoms, however deep those lie. Each is within a sphere whose radius is about 0.4 of its atom's shortest bond, so a change in that bond at the face changes the value by that alone.", "The cut leaves half of one plane on each side, and a face that ends in a whole plane can have very different values.", "The cut breaks 29.8 Sc–Mn (2.95 to 3.15 Å), 12.8 Sc–Sc (3.18 to 3.21 Å), 8.5 Mn–Mn (2.59 to 2.67 Å), 8.5 Sc–W (3.03 to 3.08 Å) and 4.3 W–Mn (2.60 to 2.64 Å) bonds per nm², for the two new faces together.", "The slab's two sides differ, so its energy and stress are their means, and any pair of numbers is in the order of the terminations.", "The slab is bare and stoichiometric. A learned potential (PET-OMat) chose its cut and starting positions, from which r²SCAN relaxed it, with its middle held. A reconstruction may have been missed, and no other thickness was tried.", "The values leave out spin–orbit coupling.", "The remaining notes are on the crystal's structure and ground state.", "r²SCAN can give a metal moments that are too large, or that the real one lacks, and can choose the wrong order.", "r²SCAN's large moments on Mn made several metals' volumes over 5% too large in our tests."], "caution": "The crystal's structure or ground state is in some doubt; see the notes after the results.", "values": {"mean_surface_energy_J_per_m2": 1.92, "work_function_eV": [3.11, 3.13], "mean_tensile_surface_stress_averaged_over_directions_N_per_m": 1.4, "outer_atoms_move_out_from_slab_middle_A": [{"Mn": 0.04}, {"Mn": 0.05}], "moment_within_spheres_of_topmost_atoms_μB": [{"Mn": 4.08, "W": 0.39}, {"Mn": 4.13, "W": 0.55}], "their_moment_within_spheres_in_the_crystal_μB": [{"Mn": 3.17, "W": 0.44}, {"Mn": 3.17, "W": 0.44}]}, "structure": {"cell": {"a": 9.075, "b": 5.211, "c": 5.137, "beta": 124.13}, "sites": [["Sc", "4i", 0.3746, 0, 0.6264], ["W", "2a", 0, 0, 0], ["Mn", "2c", 0, 0, 0.5], ["Mn", "4e", 0.25, 0.25, 0]], "relaxed_in": "r²SCAN", "starting_structure": "a calculated one from the Alexandria database", "slab": {"atoms": 72, "thickness_A": 12.8, "surface_cell": {"a": 10.27, "b": 10.46, "gamma": 60.9}}}, "ground_state": {"method": "r²SCAN", "program": "dft", "energy_above_hull_meV_per_atom": 110, "magnetic_order": "antiferromagnetic"}, "notes_on_the_results": {"notes": ["Another cut of this face gives 1.96 J/m², as the mean of its two sides.", "The remaining notes are on the crystal's structure and ground state.", "A non-collinear magnetic order, of which none was calculated, is likely to be lower.", "In its magnetic order, a distortion shifts atoms by up to 0.06 Å, which is averaged out in the structure that is given."]}, "run_times": {"this_property": ["The learned potential PET-OMat, first guess at the structure, which DFT may not use (12 atoms): 11 s on 4 vCPUs (AMD EPYC).", "The learned potential PET-OMat, screening and relaxations of candidate slabs, 3 runs (at most 96 atoms): from 70 s (1 face) to 4.7 min (12 faces) on 16 vCPUs, summing to 7.0 min.", "r²SCAN relaxation in a fixed cell, 6 runs (spin-polarised, cell with vacuum): from 3.0 min (36 atoms, 28 k-points, 7 steps) to 13 min (72 atoms, 16 k-points, 7 steps) on 16 vCPUs (Intel Xeon), summing to 49 min.", "r²SCAN single point, 11 runs (spin-polarised): from 31 s (12 atoms, 1,056 k-points) to 18 min (72 atoms, 36 k-points, cell with vacuum) on 16 vCPUs, summing to 63 min.", "Together these used 32 vCPU-hours.", "These runs were for 6 cuts of its faces together."]}}